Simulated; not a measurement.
{"formula": "MgGa2Se2S2", "space_group": "R-3m", "property": "point defect", "of": {"defect": "S vacancy"}, "method": {"name": "HSE06 supercell at one k-point, with the atoms held where r²SCAN+rVV10 left them after a search in PBEsol, and corrected for its size", "program": "VASP 6.6.1, with our DFT code for the band gap and the permittivities, and pydefect 0.10.1 for the correction", "known_error": "Seven anion vacancies' levels were 0.5 eV from measured ones on average."}, "notes": ["Charges from +2 to 0 were calculated, in a supercell of 49 atoms whose images lie 10.1 Å apart. There, at one mean-value k-point, away from Γ, VASP relaxed eight defect structures with PBEsol, and then, with r²SCAN+rVV10, the best at each charge that the defect held. A relaxation stops, often at its first step in the second functional, once it is predicted to gain under 4 meV more in the first or 8 meV in the second, and that gain is counted. One that runs out of steps may have up to 50 meV left. The size correction (after Kumagai and Oba) uses a static permittivity of 6.6 to 10.4 by axis.", "Only the nearest neighbours are listed, so longer bonds may be left out.", "The remaining notes are on the crystal's structure and ground state.", "The gap in r²SCAN+rVV10 is typically 20 to 30% too narrow, by our tests."], "caution": "Some of these results are doubtful; see the notes after them.", "structure": {"cell": {"a": 3.806, "c": 37.604}, "sites": [["Mg", "3a", 0, 0, 0], ["Ga", "6c", 0, 0, 0.2401], ["Se", "6c", 0, 0, 0.1227], ["S", "6c", 0, 0, 0.2982]], "relaxed_in": "r²SCAN+rVV10", "starting_structure": "a calculated one, made by putting other elements into a structure from the Materials Project or the Crystallography Open Database and relaxing it with the learned potential PET-OMat"}, "values": {"host_band_gap_eV": 2.38, "stable_charges": [2, 0], "further_charges_may_be_stable": true, "transition_levels": [{"charges": "+2/0", "above_valence_band_eV": 0.95, "below_conduction_band_eV": 1.43}]}, "ground_state": {"method": "r²SCAN+rVV10", "program": "our DFT code", "energy_above_hull_meV_per_atom": 0, "magnetic_order": "none"}, "notes_on_the_results": {"notes": ["VASP then ran HSE06 on three of the defect's structures and on the perfect cell, with the atoms held. Those are the states that were stable in r²SCAN or might become so, and the hybrid hasn't tested any other charge. The valence-band top is the perfect cell's highest level, moved by r²SCAN's step from its k-point to the true top, and the gap of 2.4 eV is HSE06's by our DFT code.", "As the Fermi level rises through the gap, the defect's charge goes from +2 to 0. (+2/0) lies 0.95 eV above the valence-band top and 1.43 eV below the conduction-band bottom. It takes more than one electron at once, but there the charge +1 lies 0.05 eV higher, so near that a negative U isn't shown. No negative state was found to be stable in the gap.", "Counting from the valence-band top, the study from r²SCAN+rVV10's energies, in the same gap, has (+2/+1) at 0.81 eV; (+1/0) at 0.85 eV.", "At a charge of +2, one Ga atom nearby moves 1.4 Å away from the site, and then has 3 Se at 2.37 Å. At a charge of 0, its nearest Ga (at first 2.18 Å away) moves about 0.8 Å inwards, and its 3 nearest Mg (at first 2.56 Å away) move about 0.2 Å outwards.", "No run was made at a negative charge, since the search stops where PBEsol shows no level of the defect's own for more electrons, so such a state isn't ruled out."]}, "run_times": {"this_property": ["Our DFT code, r²SCAN single point, 2 runs (7 atoms): 6 s (100 k-points) and 8 s (256 k-points) on 4 vCPUs (AMD EPYC).", "Our DFT code, r²SCAN single point with band energies, 2 runs (7 atoms, 100 k-points): 6 s (bands at 3 k-points) and 10 s (bands at 59 k-points) on 4 vCPUs (AMD EPYC).", "Our DFT code, HSE06 single point with band energies (7 atoms, 100 k-points, bands at 2 k-points): 6.7 min on 16 vCPUs (AMD EPYC).", "Our DFT code, r²SCAN single point with band energies (7 atoms, 128 k-points, bands at 4 k-points): 10 s on 4 vCPUs (Intel Xeon).", "Our DFT code, r²SCAN DFPT Γ-point phonons, permittivity and Born charges with their ground state (7 atoms, 98 k-points, further k-points of its own for the field's response): 14 s on 16 vCPUs (AMD EPYC).", "pydefect, finite-size charge corrections, 8 runs: 2 to 3 s each on 4 vCPUs, summing to 20 s.", "Its runs, timed or not, include those on the perfect crystal, and the semilocal search for the defect's structures."]}}